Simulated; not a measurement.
{"material": "monolayer PdSe₂ on Ni(110)", "family": "contacts to monolayer semiconductors", "design": {"channel": "PdSe2", "contact": "Ni", "face": "(110)"}, "method": "r²SCAN+rVV10 with PAW at 420 eV and 0.1 eV of Gaussian smearing relaxes one sheet on a slab at least 6.5 Å thick, from a structure that the learned potential PET-MAD has chosen and relaxed. A metal's values are the mean of two thicknesses. The free sheet's band edges are HSE06's, with spin–orbit shifts from r²SCAN in VASP.", "check_against_measurements": {"summary": "Against published spectra of 18 monolayers on clean conductors (such as those of Bruix et al.), hole barriers were 0.20 eV off (root mean square, and 0.64 at worst), and the change from one channel to another 0.13 eV off, while three monolayer transistors' electron barriers (Xing et al. and Liu et al.) were 0.16 to 0.63 eV under the calculated ones. The change from one contact to another is much less sure: in those spectra it was 0.23 eV off, no better than predicting no change (0.20), and in devices, mostly of thicker flakes that were calculated as one sheet, it was 0.34 eV off against 0.42, a gain that rests on one laboratory's series, with only 5 of 14 large calculated changes measured at half their size or more. One more measured contact gave no result, as its relaxation didn't settle. A later comparison, with one spectrum each of MoSSe, WSSe, PtTe₂, phosphorene, arsenene and PbI₂ (such as that of Sakano et al.), was worse: their hole barriers were 0.38 eV off (0.73 for phosphorene), and a change of channel 0.41 eV, against 0.73 for predicting none. Beyond those, only the dichalcogenides of Mo and W, PtSe₂, InSe and GaSe were compared. The other properties, the metallic compounds and most of the other contacts weren't.", "properties": {"electron barrier": {"bar": "missed, with an error of 0.23 eV in a change of contact in spectra, against 0.20 for predicting no change, though it met the bar in devices and, over all the spectra, for a change of channel", "least_change_taken_as_resolved": "0.45 eV"}, "hole barrier": {"bar": "missed, with an error of 0.23 eV in a change of contact in spectra, against 0.20 for predicting no change, though it met the bar in devices and, over all the spectra, for a change of channel", "least_change_taken_as_resolved": "0.45 eV"}}, "failed": {"a barrier's change between two contacts, against spectra": "an error in a change of 0.23 eV, against a bar of 0.40 and 0.20 for predicting no change, though it beat that against devices"}}, "no_result": "The electrons did not reach self-consistency.", "run_times": ["starting structure from the learned potential PET-MAD, 2 runs (102 to 114 atoms): 89 to 116 s each on 16 vCPUs (Intel Xeon)."]}